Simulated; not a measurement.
{"formula": "CePu4O10", "space_group": "I4/mmm", "property": "Bader charges", "method": {"name": "r²SCAN+U (U = 1 eV on Ce and 1 eV on Pu), with Bader's analysis of the density", "program": "our DFT code", "known_error": "In our tests on over 100 crystals, our DFT code's and VASP's mean charges of an element differed by 0.01 e in the median, and by about 0.3 e at most, in perchlorates, where our DFT code's match a calculation with all the electrons."}, "notes": ["A Bader charge is not an oxidation state: in a salt it's usually smaller, and in an alloy it also counts how the atoms share the space.", "Our own script averages the atoms' charges, and gives any maximum of the density on a bond between two like atoms of a non-metal or metalloid to those atoms.", "The values leave out spin–orbit coupling.", "The remaining notes are on the crystal's structure and ground state.", "In our tests on UO₂, CeO₂ and CeF₃, the gap in r²SCAN+U was about 1 to 3 eV too narrow (against the measured gaps in Chen and Kaltsoyannis, J. Phys. Chem. C 126, 11426, 2022; Lukens et al., Chemical Science, 2023; and Itoh et al., Journal of Luminescence, 2009).", "With spin–orbit coupling a gap in r²SCAN+U is usually too narrow, so it needn't be nearer the real one than the gap without.", "r²SCAN+U can choose the wrong magnetic order, or give one to a crystal that really has none."], "caution": "The crystal's structure or ground state is in some doubt; see the notes after the results.", "values": {"mean_charges_e": {"Ce": 2.42, "Pu": 2.52, "O": -1.25}, "mean_basin_volumes_Å3": {"Ce": 14.9, "Pu": 15.2, "O": 12.3}}, "structure": {"cell": {"a": 3.829, "c": 27.069}, "sites": [["Ce", "2a", 0, 0, 0], ["Pu", "4e", 0, 0, 0.2001], ["Pu", "4e", 0, 0, 0.3997], ["O", "4d", 0, 0.5, 0.25], ["O", "8g", 0, 0.5, 0.0505], ["O", "8g", 0, 0.5, 0.1502]], "relaxed_in": "r²SCAN+U (U = 1 eV on Ce and 1 eV on Pu)", "starting_structure": "a guess, made by putting other elements into another crystal's structure, and relaxing or resizing it with learned potentials"}, "ground_state": {"method": "r²SCAN+U", "program": "our DFT code", "energy_above_hull_meV_per_atom": 2, "magnetic_order": "antiferromagnetic"}, "notes_on_the_results": {"notes": ["The remaining notes are on the crystal's structure and ground state.", "The ground state's moments on plutonium are the spins alone, without the orbital moments that spin–orbit coupling brings. The real moments on plutonium, and their order, may be quite different, or they may vanish.", "An order of the f orbitals shifts atoms by up to 0.04 Å, which is averaged out in the structure that is given.", "The ground state's band edges weren't searched for again with spin–orbit coupling, so its gap with that may be too wide."]}, "run_times": {"this_property": ["Our DFT code, r²SCAN+U single point with Bader charges (30 atoms, 128 k-points, spin-polarised): 5.0 min on 16 vCPUs (AMD EPYC)."]}}